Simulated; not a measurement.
{"formula": "BaTi2(P2O7)2", "space_group": "C2/c", "property": "relaxed structure and formation energy", "method": {"name": "r²SCAN+U (U = 1.4 eV on Ti)", "program": "dft", "known_error": "On oxides and halides with a U in our tests, it missed measured formation enthalpies by 0.03 eV per atom and volumes by 1% on average. Its competing phases and elements may have used one too. Put on one zero, their energies agreed within 0.13 meV per atom in nine of ten, but about one magnetic run in fifty ended in another state."}, "notes": ["The hull is built from a list of measured and predicted phases of these elements, in the same method. Most of those were relaxed by a learned potential and then loosely by DFT, which in a few left the potential's cell as it was.", "The energies of the metals with a U, and of O₂, F₂ and Cl₂, each have a shift that is fitted to measured formation enthalpies.", "A label such as Ti1 counts that element's sites, in the structure's order.", "The formation energy is relative to bcc Ba, Ti's fitted energy, black P (measured enthalpies usually start from red P or else from white P, which lies higher) and O₂'s fitted energy.", "Our list of phases has no other structure of this formula, so none was compared.", "In our tests on six oxides and oxyhalides of Ti or V with one d electron, the gap in r²SCAN with a U was 0.1 to 0.7 eV too narrow in three, but about 0.8 too wide in the three whose measured gaps are only 0.1 to 0.2 eV.", "r²SCAN+U can choose the wrong magnetic order, or give one to a crystal that really has none.", "A U can give moments to a compound with one d electron that really has none, as it does the metal SrVO₃, and VO₂, whose ions really pair."], "caution": "Some of these results are doubtful; see the notes after them.", "structure": {"cell": {"a": 10.691, "b": 10.623, "c": 9.864, "beta": 102.65}, "sites": [["Ba", "4c", 0.25, 0.25, 0], ["Ti", "4a", 0, 0, 0], ["Ti", "4e", 0, 0.4472, 0.25], ["P", "8f", 0.0578, 0.3128, 0.5596], ["P", "8f", 0.2211, 0.0445, 0.2979], ["O", "8f", 0.0187, 0.179, 0.5825], ["O", "8f", 0.0356, 0.403, 0.8929], ["O", "8f", 0.0687, 0.3365, 0.4114], ["O", "8f", 0.1471, 0.0174, 0.4091], ["O", "8f", 0.1366, 0.0811, 0.1594], ["O", "8f", 0.1839, 0.4389, 0.2056], ["O", "8f", 0.1963, 0.3287, 0.6605]], "relaxed_in": "r²SCAN+U (U = 1.4 eV on Ti)", "before_relaxation": {"source": "a calculated one from the Materials Project", "space_group": "C2/c", "cell": {"a": 10.763, "b": 10.78, "c": 10.025, "beta": 102.75}, "sites": [["Ba", "4c", 0.25, 0.25, 0], ["Ti", "4a", 0, 0, 0], ["Ti", "4e", 0, 0.4515, 0.25], ["P", "8f", 0.0609, 0.3141, 0.5563], ["P", "8f", 0.2202, 0.0427, 0.2967], ["O", "8f", 0.0253, 0.1791, 0.5733], ["O", "8f", 0.0334, 0.3987, 0.891], ["O", "8f", 0.07, 0.344, 0.4098], ["O", "8f", 0.1398, 0.0122, 0.4002], ["O", "8f", 0.1407, 0.0788, 0.1562], ["O", "8f", 0.1818, 0.4396, 0.2025], ["O", "8f", 0.2008, 0.33, 0.6556]]}}, "values": {"formation_energy_eV_per_atom": -2.88, "energy_above_hull_meV_per_atom": 8, "band_gap_eV": 1.81, "gap_is_direct": false, "least_direct_gap_eV": 1.82, "density_g_per_cm3": 3.53, "volume_Å3_per_atom": 13.01, "magnetic_order": "ferromagnetic", "kind_of_order_is_decided_in_this_method": false, "net_moment_μB_per_formula_unit": 2.0, "dimensions_of_bonding": 3, "is_polar": false, "nearest_neighbours_Å": {"P–O": 1.51, "Ti–O": 1.98, "Ba–O": 2.82}, "neighbours": {"Ba": "12 O at 2.82 to 3.38 Å [2 more O at 3.81 Å]", "Ti1 and Ti2": "6 O at 1.98 to 2.11 Å [TiO₆ octahedron, angles 82 to 107°]", "P1 and P2": "4 O at 1.51 to 1.61 Å", "O1, O2, O4, O5 and O6": "1 P at 1.51 to 1.53 Å, 1 Ti at 1.98 to 2.11 Å (P–O–Ti 129 to 160°) and 1 Ba at 2.82 to 3.11 Å", "O3": "1 P at 1.51 Å and 1 Ti at 1.99 Å (P–O–Ti 141°)", "O7": "2 P at 1.60 and 1.61 Å (129° apart) and 1 Ba at 3.38 Å"}, "shortest_distances_of_other_pairs_Å": {"Ba–P": 3.28, "Ba–Ti": 3.77}, "lowest_mixture_of_other_formulas": [{"formula": "BaTi(PO4)2", "space_group": "C2/m", "share_of_atoms": 0.457, "formation_energy_eV_per_atom": -3.04, "structure_is_from": "the Materials Project"}, {"formula": "BaTi4(PO4)6", "space_group": "R-3", "share_of_atoms": 0.333, "formation_energy_eV_per_atom": -2.917, "structure_is_by_analogy": true}, {"formula": "TiP2O7", "space_group": "P2_1/c", "share_of_atoms": 0.191, "formation_energy_eV_per_atom": -2.761, "structure_is_by_analogy": true}, {"formula": "P", "share_of_atoms": 0.019}], "energy_above_that_mixture_meV_per_atom": 8}, "notes_on_the_results": {"notes": ["DFT reaches this structure both by itself and after a learned potential has taken the relaxation's first steps. No distortion of lower symmetry was looked for, except any that an order of spins or orbitals brings, so the crystal may be unstable against one.", "The lowest orders that were compared lie within 1 meV per magnetic atom of each other, so in this method the crystal would order only below about 10 K, if at all, unless other pairs of spins couple more strongly.", "Through its 12 O, Ba shares faces with 2 Ti, edges with 6 P, and corners with 4 Ti and 2 P. Through its 6 O, Ti1 shares faces with 2 Ba, and corners with 6 P. Through its 6 O, Ti2 shares corners with 4 Ba and 6 P. Through its 4 O, P1 shares an edge with 1 Ba, and corners with 1 Ba, 3 Ti and 1 P (P–O–P 129°). Through its 4 O, P2 shares edges with 2 Ba, and corners with 3 Ti and 1 P (P–O–P 129°).", "The relaxed crystal is itself among the listed phases, one from the Materials Project, and the Materials Project or the COD lists a sample in its space group.", "The magnetic order is undecided, since the lowest states are too close to rank with confidence.", "The gap depends on the order: in r²SCAN+U and on the same k-points, another state, with a net moment of 1.0 μB per formula unit, has a gap that is 0.05 eV wider.", "Occupations of the d shells' natural orbitals, out of 1 for each spin, with U = 1.4 eV on Ti: Ti1, majority 0.98, 0.21, 0.18, 0.10, 0.09 and minority 0.19, 0.17, 0.09, 0.08, 0.06; Ti2, majority 0.99, 0.20, 0.19, 0.11, 0.09 and minority 0.18 × 2, 0.10, 0.08, 0.05.", "The electrons with a U may settle in several states, and this is the lowest that a search found in this cell.", "The band gap is indirect, from the zone-boundary point k = (0, 1, 0) to Γ. Both edges of the gap belong to the majority spin. The least direct gap within one spin lies at the zone-boundary point k = (0, 1, 0). Here k is in the reciprocal axes of the conventional cell."]}, "run_times": {"relaxation_and_ground_state": ["The learned potential PET-MAD, first guess at the structure, which DFT may not use (42 atoms): 17 s on 4 vCPUs (Intel Xeon).", "r²SCAN+U single point, 22 runs (spin-polarised): from 10 s (42 atoms, 12 k-points, light settings) to 14 min (42 atoms, 75 k-points) on 16 vCPUs, summing to 29 min.", "r²SCAN+U single point (42 atoms, 18 k-points, light settings): 20 s on 4 vCPUs (AMD EPYC).", "r²SCAN+U search for the lowest filling of the orbitals, 3 runs (42 atoms, 9 k-points, spin-polarised, light settings): 47 s to 4.0 min each on 4 vCPUs (AMD EPYC), summing to 8.3 min.", "r²SCAN+U relaxation, 2 runs (42 atoms, spin-polarised): 32 s (18 k-points, 8 steps) and 35 s (12 k-points, 7 steps) on 16 vCPUs (AMD EPYC).", "r²SCAN+U single point with band energies, 2 runs (42 atoms, 75 k-points, spin-polarised): 42 s (bands at 20 k-points) and 55 s (bands at 53 k-points) on 16 vCPUs (AMD EPYC).", "Together these used 9.1 vCPU-hours."]}}